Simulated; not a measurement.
{"formula": "BaSrAg2H6", "space_group": "C2/c", "property": "relaxed structure and formation energy", "method": {"name": "r²SCAN", "program": "dft", "known_error": "On compounds other than oxides and halides in our tests, it missed measured formation enthalpies by 0.06 eV per atom and volumes by 1.6% on average. Its competing phases and elements may have used any of our builds. Put on one zero, their energies agreed within 0.13 meV per atom in nine of ten, but about one magnetic run in fifty ended in another state."}, "notes": ["A learned potential took the relaxation's first steps, and DFT finished it. No distortion of lower symmetry was looked for, except any that an order of spins or orbitals brings, so the crystal may be unstable against one.", "The hull is built from a list of measured and predicted phases of these elements, in the same method. Most of those were relaxed by a learned potential and then loosely by DFT, which in a few left the potential's cell as it was.", "In our tests the cohesive energies of 22 transition metals missed by 0.4 eV per atom on average, and a compound carries its elements' errors in proportion.", "The formation energy leaves out zero-point energy, which matters with so much hydrogen.", "A label such as H1 counts that element's sites, in the structure's order.", "The formation energy is relative to bcc Ba, fcc Sr (ferromagnetic in r²SCAN, unlike the real metal; the moments lower that metal by about 8 meV per Sr atom), fcc Ag and H₂ molecules.", "Our list of phases has no other structure of this formula, so none was compared."], "structure": {"cell": {"a": 9.006, "b": 10.522, "c": 6.92, "beta": 109.18}, "sites": [["Ba", "4e", 0, 0.1681, 0.25], ["Sr", "4e", 0, 0.5766, 0.25], ["Ag", "8f", 0.1991, 0.1353, 0.8319], ["H", "8f", 0.075, 0.3848, 0.1124], ["H", "8f", 0.1691, 0.2572, 0.6524], ["H", "8f", 0.1742, 0.0323, 0.0169]], "relaxed_in": "r²SCAN", "before_relaxation": {"source": "a calculated one from the Alexandria database", "space_group": "C2/c", "cell": {"a": 8.945, "b": 10.572, "c": 6.867, "beta": 108.77}, "sites": [["Ba", "4e", 0, 0.1693, 0.25], ["Sr", "4e", 0, 0.5767, 0.25], ["Ag", "8f", 0.1979, 0.1314, 0.8277], ["H", "8f", 0.0739, 0.3849, 0.1126], ["H", "8f", 0.1671, 0.2569, 0.6502], ["H", "8f", 0.1756, 0.0276, 0.0195]]}}, "values": {"formation_energy_eV_per_atom": -0.328, "energy_above_hull_meV_per_atom": 62, "cohesive_energy_eV_per_atom": 2.69, "band_gap_eV": 0.74, "gap_is_direct": false, "least_direct_gap_eV": 0.98, "density_g_per_cm3": 4.79, "volume_Å3_per_atom": 15.48, "magnetic_order": "none", "dimensions_of_bonding": 3, "is_polar": false, "nearest_neighbours_Å": {"Ag–H": 1.74, "Sr–H": 2.41, "Ba–H": 2.64}, "neighbours": {"Ba": "10 H at 2.64 to 2.96 Å", "Sr": "8 H (6 at 2.41 to 2.55 and 2 at 2.88 Å)", "Ag": "3 H (1 at 1.74, 1 at 1.75 and 1 at 1.95 Å) [AgH₃, flat, with angles of 97, 99 and 162°]", "H1": "1 Ag at 1.95 Å, 2 Sr at 2.41 and 2.42 Å and 1 Ba at 2.64 Å", "H2": "1 Ag at 1.74 Å, 1 Sr at 2.55 Å and 2 Ba at 2.86 and 2.94 Å", "H3": "1 Ag at 1.75 Å, 1 Sr at 2.88 Å and 2 Ba at 2.90 and 2.96 Å"}, "shortest_distances_of_other_pairs_Å": {"Ag–Ag": 3.27, "Sr–Ag": 3.31, "Ba–Ag": 3.6, "Sr–Sr": 3.82}, "lowest_mixture_of_other_formulas": [{"formula": "BaH2", "space_group": "Pnma", "share_of_atoms": 0.3, "formation_energy_eV_per_atom": -0.637, "structure_is_from": "the Materials Project"}, {"formula": "SrH2", "space_group": "Pnma", "share_of_atoms": 0.3, "formation_energy_eV_per_atom": -0.661, "structure_is_from": "the Materials Project"}, {"formula": "Ag", "share_of_atoms": 0.2}, {"formula": "H2", "share_of_atoms": 0.2}], "energy_above_that_mixture_meV_per_atom": 62}, "notes_on_the_results": {"notes": ["Through its 10 H, Ba shares edges with 4 Ba, 5 Sr and 2 Ag, and corners with 2 Sr and 6 Ag. Through its 8 H, Sr shares edges with 5 Ba, 2 Sr and 2 Ag, and corners with 2 Ba and 4 Ag. Through its 3 H, Ag shares edges with 1 Ba and 1 Sr, and corners with 3 Ba and 2 Sr.", "No moments survive from a start with parallel spins.", "The band gap is indirect, from Γ to the zone-boundary point k = (0.5, 0.5, −0.5). The least direct gap lies at the zone-boundary point k = (0, 1, 0). Here k is in the reciprocal axes of the conventional cell.", "At its size, the gap in r²SCAN is typically 20 to 40% too narrow, by our tests, and can be under half the real one."]}, "run_times": {"relaxation_and_ground_state": ["The learned potential PET-MAD, first guess at the structure, which DFT may not use (20 atoms): 17 s on 4 vCPUs (Intel Xeon).", "r²SCAN single point (20 atoms, 36 k-points, spin-polarised): 33 s on 4 vCPUs (Intel Xeon).", "r²SCAN single point, 2 runs (20 atoms, 144 k-points): 10 to 17 s each on 16 vCPUs (Intel Xeon).", "r²SCAN relaxation (20 atoms, 84 k-points, 7 steps): 43 s on 16 vCPUs (Intel Xeon).", "r²SCAN single point with band energies, 3 runs (20 atoms, 80 k-points): from 10 s (bands at 129 k-points) to 15 s (bands at 32 k-points) on 16 vCPUs (Intel Xeon), summing to 36 s.", "Together these used 32 vCPU-minutes."]}}